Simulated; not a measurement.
{"formula": "Ba4BiAsO", "space_group": "Cmcm", "property": "band gap", "method": {"name": "HSE06, without phonons or spin–orbit coupling, but for the values that name the coupling", "program": "dft", "known_error": "In our tests on 56 compounds of Tl, Pb or Bi, HSE06 without spin–orbit coupling missed the measured gap by 0.5 eV on average, and was usually too wide."}, "notes": ["The change that spin–orbit coupling makes to the gap is from HSE06 made self-consistent with it.", "In our tests on 16 gaps under 4 eV, HSE06 with the coupling was 0.2 eV narrower than measured on average, and it can be 1 eV narrower in an ionic crystal.", "Coordinates of k are in the reciprocal axes of the conventional cell.", "The remaining notes are on the crystal's structure and ground state.", "The ground state's two gaps alone don't show whether spin–orbit coupling has inverted the bands."], "structure": {"cell": {"a": 7.333, "b": 18.042, "c": 7.379}, "sites": [["Ba", "4c", 0, 0.0649, 0.25], ["Ba", "4c", 0, 0.4143, 0.25], ["Ba", "8d", 0.25, 0.25, 0], ["Bi", "4c", 0, 0.6089, 0.25], ["As", "4c", 0, 0.8825, 0.25], ["O", "4c", 0, 0.2635, 0.25]], "relaxed_in": "r²SCAN+rVV10", "starting_structure": "a calculated one from the Alexandria database"}, "values": {"band_gap_eV": 1.14, "gap_type": "indirect, but nearly direct", "valence_top_at": "Γ", "conduction_bottom_at": "zone-boundary point k = (0, 1, 0)", "least_direct_gap_eV": 1.15, "least_direct_gap_at": "zone-boundary point k = (0, 1, 0)", "band_gap_with_spin_orbit_eV": 0.74, "least_direct_gap_with_spin_orbit_eV": 0.76}, "ground_state": {"method": "r²SCAN+rVV10", "program": "dft", "energy_above_hull_meV_per_atom": 19, "band_gap_eV": 0.89, "band_gap_with_spin_orbit_eV": 0.54, "magnetic_order": "none"}, "notes_on_the_results": {"notes": ["The remaining notes are on the crystal's structure and ground state.", "The crystal lies 19 meV per atom above another structure of this formula, one from OQMD in space group I4mm."]}, "run_times": {"this_property": ["HSE06 single point with band energies (14 atoms, 36 k-points, bands at 2 k-points): 27 s on 32 vCPUs (AMD EPYC).", "HSE06 single point with band energies, 2 runs (14 atoms, bands at 3 k-points): 20 s (15 k-points) and 26 s (3×3×3 k-mesh) on 16 vCPUs (AMD EPYC).", "HSE06+SOC single point with band energies (14 atoms, 3×3×3 k-mesh, bands at 1 k-point): 97 s on 32 vCPUs (AMD EPYC).", "Together these used 78 vCPU-minutes."]}}